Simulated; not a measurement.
{"formula": "Zr2SeS3", "space_group": "C2/m", "property": "Seebeck coefficient against doping and temperature", "of": {"carriers": "electrons"}, "method": {"name": "Boltzmann equation at a constant relaxation time, on HSE06's bands with spin–orbit coupling, as our own script fitted them to its levels and r²SCAN's", "program": "The DFT code and BoltzTraP2 26.3.1", "known_error": "In our tests on 16 doped crystals with gaps under 1 eV in r²SCAN, it missed 66 measured coefficients by 20 μV/K in the median, and nine in ten by under 70. Our checks add no k-points between the lines that a note describes, so a value can occasionally be off by several times what they show, above all where many bands cross near an edge, as in a supercell."}, "notes": ["Each mass is that of one parabolic band with as many electrons and the same conductivity or Seebeck coefficient.", "The values without an axis are for grains of all orientations side by side. In so low a symmetry the axes are the conductivity's principal ones, which are found anew at each doping and temperature.", "While one sign of carrier conducts, the coefficient depends on how the relaxation time changes with energy, and not on its length. The second set of values has scattering in proportion to the density of states, which in doped crystals missed measurements by more, nearly always falling short, and sometimes had the wrong sign.", "The highest power factor is sought among the dopings of 10¹⁷ to 10²¹ per cm³ that give the coefficient the carriers' own sign, and leave the Fermi level within 0.5 eV of the gap.", "Doping only moves the Fermi level in the static crystal's bands, which is crude at 10²¹ per cm³. Phonon drag and polarons are left out, and whether the crystal can be so doped or so heated isn't calculated."], "caution": "The crystal's structure or ground state is in some doubt; see the notes after the results.", "values": {"net_doping_per_cm3": [1e+18, 1e+19, 1e+20, 1e+21], "seebeck_coefficient_microvolt_per_K": {"300 K": [-525, -330, -156, -42], "600 K": [-627, -430, -239, -84], "900 K": [-679, -485, -290, -118]}, "seebeck_coefficient_with_scattering_by_density_of_states_microvolt_per_K": {"300 K": [-458, -264, -102, -20], "600 K": [-561, -364, -180, -44], "900 K": [-614, -421, -229, -68]}, "seebeck_coefficient_by_axis_microvolt_per_K": {"best conducting": {"300 K": [-516, -321, -148, -41], "600 K": [-618, -421, -231, -82], "900 K": [-673, -478, -284, -131]}, "second": {"300 K": [-540, -345, -169, -48], "600 K": [-643, -445, -253, -93], "900 K": [-693, -500, -305, -114]}, "third": {"300 K": [-524, -329, -154, -32], "600 K": [-620, -422, -230, -69], "900 K": [-664, -470, -274, -96]}}, "conductivity_over_relaxation_time_1e18_per_ohm_m_s": {"300 K": [0.056, 0.56, 5.5, 46], "600 K": [0.052, 0.52, 5.1, 44], "900 K": [0.049, 0.48, 4.8, 42]}, "conductivity_over_relaxation_time_by_axis_1e18_per_ohm_m_s": {"best conducting": {"300 K": [0.082, 0.81, 7.5, 57], "600 K": [0.071, 0.7, 6.8, 55], "900 K": [0.063, 0.63, 6.1, 53]}, "second": {"300 K": [0.052, 0.53, 5.5, 56], "600 K": [0.055, 0.55, 5.6, 55], "900 K": [0.055, 0.55, 5.5, 52]}, "third": {"300 K": [0.035, 0.35, 3.4, 25], "600 K": [0.032, 0.32, 3.1, 23], "900 K": [0.028, 0.28, 2.7, 21]}}, "undoped_seebeck_coefficient_microvolt_per_K": {"600 K": -214, "900 K": -210}, "undoped_seebeck_coefficient_with_scattering_by_density_of_states_microvolt_per_K": {"600 K": 102, "900 K": -78}, "undoped_seebeck_coefficient_by_axis_microvolt_per_K": {"best conducting": {"600 K": 19, "900 K": -87}, "second": {"600 K": -434, "900 K": -377}, "third": {"600 K": -277, "900 K": -157}}, "undoped_conductivity_over_relaxation_time_1e18_per_ohm_m_s": {"600 K": 4e-05, "900 K": 0.0046}, "undoped_conductivity_over_relaxation_time_by_axis_1e18_per_ohm_m_s": {"best conducting": {"600 K": 5.1e-05, "900 K": 0.0059}, "second": {"600 K": 4.7e-05, "900 K": 0.0052}, "third": {"600 K": 2.3e-05, "900 K": 0.0028}}, "undoped_carriers_of_each_sign_per_cm3": {"600 K": 440000000000000.0, "900 K": 5.9e+16}, "fermi_level_above_the_conduction_band_bottom_eV": {"300 K": [-0.09, -0.03, 0.05, 0.24], "600 K": [-0.24, -0.12, 0.01, 0.23], "900 K": [-0.42, -0.24, -0.05, 0.21]}, "conductivity_mass_in_electron_masses": {"300 K": [0.5, 0.5, 0.52, 0.61], "600 K": [0.54, 0.54, 0.55, 0.63], "900 K": [0.58, 0.58, 0.59, 0.67]}, "seebeck_mass_in_electron_masses": {"300 K": [1.3, 1.3, 1.4, 1.4], "600 K": [1.4, 1.4, 1.4, 1.5], "900 K": [1.4, 1.4, 1.5, 1.5]}, "highest_power_factor_over_relaxation_time_1e10_W_per_m_K2_s": {"300 K": 14, "600 K": 37, "900 K": 61}, "doping_at_that_power_factor_per_cm3": {"300 K": 2e+20, "600 K": 4e+20, "900 K": 6e+20}, "seebeck_coefficient_at_that_power_factor_microvolt_per_K": {"300 K": -117, "600 K": -143, "900 K": -151}, "gap_of_these_bands_eV": 1.26}, "structure": {"cell": {"a": 16.075, "b": 3.707, "c": 12.832, "beta": 130.54}, "sites": [["Zr", "4i", 0.2457, 0, 0.1206], ["Zr", "4i", 0.2528, 0, 0.626], ["Se", "4i", 0.1209, 0, 0.6865], ["S", "4i", 0.1314, 0, 0.1949], ["S", "4i", 0.3677, 0, 0.0549], ["S", "4i", 0.3662, 0, 0.5518]], "relaxed_in": "r²SCAN+rVV10", "starting_structure": "a calculated one from the Alexandria database"}, "ground_state": {"method": "r²SCAN+rVV10", "program": "dft", "energy_above_hull_meV_per_atom": 10, "magnetic_order": "none"}, "notes_on_the_results": {"notes": ["The bands are r²SCAN's, corrected by a fit to HSE06's own levels at 41 k-points. Near the edges the fit misses a point that is left out of it by about 3 meV, on average.", "The bands have a gap of 1.26 eV, against a gap of 0.87 eV in r²SCAN with spin–orbit coupling.", "Within 0.3 eV of their bottom, the conduction bands have minima at the zone-boundary point k = (0.5, 0.5, 0) (2 valleys), at the zone-boundary point k = (1, 0, −1) (one valley, 0.05 eV higher) and at a point near k = (0.01, 0.47, 0) (2 valleys, 0.27 eV higher). Here k is in the reciprocal axes of the conventional cell. Valleys with a barrier of under 15 meV between them count as one. Where two bands cross, the interpolation can make the crossing look like a valley.", "The sums count the calculated bands' states within 1.2 eV of the band edges, with BoltzTraP2's limit on the Fermi function's argument (fd._FD_XMAX) set to 60. For the second set, our script finds the mean squared velocity at each energy in bins of 0.005 meV, on up to eight randomly shifted k-meshes.", "BoltzTraP2 interpolated the bands from 1,191 k-points that symmetry leaves distinct, and misses further points near the edges by about 1 meV. The crystal's lattice planes lie up to 9.8 Å apart, so each k-point near a band edge was put on a line of 12 across the zone, at right angles to those planes. As a check, the sums were repeated with lines of half as many, and with a Fourier series that is smoother from one line to the next, each time with other random shifts. That changes the given tables of Seebeck coefficients and conductivities by 5% or less, with a coefficient's size taken as at least 86 μV/K and at most 500.", "The undoped values hang on the gap, and the coefficient above all on the assumption that electrons and holes have the same relaxation time. At 600 K the two sets disagree even in its sign, so the bands alone don't settle it. At 600 and 900 K they hold only for a perfect crystal, since a real one's defects can outnumber so few carriers. At 300 K so few carriers cross the gap that they aren't given.", "The remaining notes are on the crystal's structure and ground state.", "At its size, the gap in r²SCAN+rVV10 is typically 20 to 40% too narrow, by our tests, and can be under half the real one."]}, "run_times": {"this_property": ["r²SCAN single point, 2 runs (12 atoms): 14 s (36 k-points) and 24 s (135 k-points) on 4 vCPUs (AMD EPYC).", "r²SCAN single point with band energies, 2 runs (12 atoms, 80 k-points): 9 s (bands at 69 k-points) and 15 s (bands at 157 k-points) on 16 vCPUs (AMD EPYC).", "r²SCAN+SOC single point with band energies, 8 runs (12 atoms, 81 k-points): from 14 s (bands at 7 k-points) to 46 s (bands at 99 k-points) on 16 vCPUs (AMD EPYC), summing to 4.3 min.", "Gaussian-process model of a hybrid's correction to the bands, 3 runs: 2 s each on 4 vCPUs (AMD EPYC), summing to 6 s.", "HSE06+SOC single point with band energies, 2 runs (12 atoms, 24 k-points, light settings): 1.9 min (bands at 12 k-points) and 2.2 min (bands at 18 k-points) on 16 vCPUs (AMD EPYC).", "r²SCAN+SOC single point with band energies, 7 runs (12 atoms, 81 k-points): from 35 s to 2.3 min (both of those: bands at 106 k-points) on 16 vCPUs (Intel Xeon), summing to 9.1 min.", "BoltzTraP2, band interpolation and Boltzmann transport, 3 runs (12 atoms, 11 bands): from 19 s to 25 s (both of those: 1,191 irreducible k-points) on 4 vCPUs (Intel Xeon), summing to 66 s.", "BoltzTraP2, band interpolation and search for valleys (12 atoms, 11 bands, 452 irreducible k-points): 5 s on 4 vCPUs (Intel Xeon).", "Together these used 4.9 vCPU-hours."]}}